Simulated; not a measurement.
{"formula": "Na5Co3F14", "space_group": "P2_1/c", "property": "Bader charges", "method": {"name": "r²SCAN+U (U = 2.3 eV on Co), with Bader's analysis of the density", "program": "our DFT code", "known_error": "In our tests on over 100 crystals, our DFT code's and VASP's mean charges of an element differed by 0.01 e in the median, and by about 0.3 e at most, in perchlorates, where our DFT code's match a calculation with all the electrons."}, "notes": ["Sites are numbered by element in the order of the structure's list, and are given only where an element's atoms differ by 0.05 e or more.", "A Bader charge is not an oxidation state: in a salt it's usually smaller, and in an alloy it also counts how the atoms share the space.", "Our own script averages the atoms' charges, and gives any maximum of the density on a bond between two like atoms of a non-metal or metalloid to those atoms.", "The remaining notes are on the crystal's structure and ground state.", "In our tests on five chlorides and bromides, the gap in r²SCAN with a U was up to 1.5 eV too narrow. We have tested no fluoride, whose gap may be several eV too narrow.", "r²SCAN+U can choose the wrong magnetic order, or give one to a crystal that really has none.", "With a U, an order of the d orbitals can distort a crystal far more than it really does."], "caution": "The crystal's structure or ground state is in some doubt; see the notes after the results.", "values": {"mean_charges_e": {"Na": 0.91, "Co": 2.0, "F": -0.76}, "charges_of_unlike_sites_e": {"F1": -0.79, "F2": -0.74, "F3": -0.78, "F4": -0.75, "F5": -0.73, "F6": -0.75, "F7": -0.75}, "mean_basin_volumes_Å3": {"Na": 8.5, "Co": 7.2, "F": 14.8}}, "structure": {"cell": {"a": 7.352, "b": 7.282, "c": 12.51, "beta": 125.81}, "sites": [["Na", "2a", 0, 0, 0], ["Na", "4e", 0.0017, 0.1907, 0.75], ["Na", "4e", 0.4642, 0.7348, 0.2221], ["Co", "2b", 0.5, 0, 0], ["Co", "2c", 0, 0, 0.5], ["Co", "2d", 0.5, 0, 0.5], ["F", "4e", 0.0795, 0.7202, 0.1062], ["F", "4e", 0.1879, 0.1472, 0.646], ["F", "4e", 0.1881, 0.5642, 0.3725], ["F", "4e", 0.2295, 0.5721, 0.978], ["F", "4e", 0.3702, 0.5618, 0.8272], ["F", "4e", 0.3912, 0.2486, 0.4339], ["F", "4e", 0.4195, 0.0194, 0.1168]], "relaxed_in": "r²SCAN+U (U = 2.3 eV on Co)", "starting_structure": "a calculated one from the Materials Cloud three-dimensional crystals database, as copied in the data set Massive Atomic Diversity"}, "ground_state": {"method": "r²SCAN+U", "program": "our DFT code", "energy_above_hull_meV_per_atom": 4, "magnetic_order": "ferrimagnetic"}, "notes_on_the_results": {"notes": ["The remaining notes are on the crystal's structure and ground state.", "The crystal's relaxation moved far from the starting structure.", "The crystal's relaxation began in space group P4/mnc with 44 atoms in the primitive cell, and didn't keep that symmetry."]}, "run_times": {"this_property": ["Our DFT code, r²SCAN+U single point with Bader charges (44 atoms, 72 k-points, spin-polarised): 1.9 min on 16 vCPUs (AMD EPYC)."]}}